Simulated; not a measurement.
{"formula": "Y2CoAuC", "space_group": "P4/mmm", "property": "a calculation that gave no result", "of": {"calculation": "a metal's optical spectrum", "settings": {"wavelength": 633, "thickness": 10, "windows": true}}, "method": {"name": "a metal's optical spectrum, for the crystal as relaxed in r²SCAN", "program": "dft"}, "notes": ["The remaining notes are on the crystal's structure and ground state.", "r²SCAN can give a metal moments that are too large, or that the real one lacks, and can choose the wrong order."], "structure": {"cell": {"a": 5.004, "c": 3.631}, "sites": [["Y", "2e", 0, 0.5, 0.5], ["Co", "1a", 0, 0, 0], ["Au", "1c", 0.5, 0.5, 0], ["C", "1b", 0, 0, 0.5]], "relaxed_in": "r²SCAN", "starting_structure": "a calculated one from the Open Quantum Materials Database"}, "ground_state": {"method": "r²SCAN", "program": "dft", "energy_above_hull_meV_per_atom": 0, "magnetic_order": "antiferromagnetic"}, "notes_on_the_results": {"notes": ["The electrons settled in another state when the spectrum was calculated."]}, "run_times": {"this_calculation": ["r²SCAN single point with independent-particle optics (10 atoms, 490 k-points, 84 empty bands, k·p interpolation between the k-points, spin-polarised): 15 min on 16 vCPUs (AMD EPYC)."]}}